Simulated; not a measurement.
{"defect": "a vacancy of Si", "place": "0.8 Å into the 4H-SiC from interface 1, the Si face, (0001), of 4H-SiC under Al₂O₃", "stack": "Al₂O₃ on 4H-SiC(0001)", "series": ["the Si vacancy in a stack of Al₂O₃ on 4H-SiC(0001), by its depth at interface 1, the Si face, (0001), of 4H-SiC under Al₂O₃"], "model": "The clean cell has 285 atoms and is 11.1 × 11.1 Å in the plane. It repeats 12 Å of 4H-SiC and 12 Å of amorphous Al₂O₃, with no vacuum. The cell is a periodic stack of 12 Å of 4H-SiC(0001), at its own r²SCAN lattice in the plane, and 12 Å of amorphous Al₂O₃, of about 3.1 g/cm³. The channel's two faces have 13 Si–O, 7 C–Al, 6 C–O, 2 C–H and 2 Si–H bonds. The film has just enough oxygen to close every shell. The learned potentials NEP89 and PET-MAD melted the film and cooled it over about 90 ps, with restraints that kept the faces' chosen bonds, the layers and a small dipole, and kept it from crystallising. It was chosen from several such quenches for a clean gap and a weak field in the channel, in r²SCAN. r²SCAN made and undid 12 defects in it, to let it settle, and relaxed its atoms and its period. A real interface has many local structures, and this is only one model. The disorder of so small a cell leaves a built-in field of about 0.9 V/nm in the film, in HSE06, which shifts its levels with depth.", "method": "Plane-wave PAW DFT in our DFT code, with waves that fade out about a cutoff of 510 eV and end at 561, the one k-point (¼, ¼, ¼) and 0.01 eV of Gaussian smearing. The meta-GGA r²SCAN and the screened hybrid HSE06 each relaxed all the atoms, at a fixed lattice. The learned potential PET-MAD, which knows no charge, relaxed 82 starts near this site and proposed 30 forms. Rough neutral single points, and then the relaxed states' orbitals, suggested which charges could be stable with the Fermi level between about -1.6 and 3.8 eV on HSE06's scale below. No charge past ±4 was tried, nor past ±2 in a cell that differs from the clean one only by an O atom or an added H. r²SCAN relaxed the likeliest forms, and some that were built by rule, with the charge +4, +3, +2, +1, 0, −1, −2, −3 or −4. In each charge that it held, it also relaxed any new form among the lowest two that another learned potential found from those forms and 32 or more distortions. That search had two rounds, whose starts and forms are counted together, repeats included. The second had more and other distortions, and handed up to twice as many forms to r²SCAN. In the end each charge's Gaussian was moved across the layers from the defect's centre, by its fitted dipole over that charge and by 4 Å at most. The dipole was fitted again there, and that correction is the one used unless it gave a lower energy. The forms were then ranked again. HSE06 relaxed the lowest of them and further starts, with the charge +2, +1, 0, −1, −2, −3 or −4. Each charge's lowest state was then solved again, in every functional, with a free spin and a search for lower electronic states. A charge counts only if it stays at the defect. Its periodic images are removed by this study's own solution of Komsa and Pasquarello's model, with a Gaussian charge and a fitted dipole between layers of calculated permittivity, lined up at the far atoms. As a check, HSE06 relaxed each state again in a cell of twice the area, without that search. A layer's band edges are calculated apart, in the same functional on a k-mesh, and lined up by the potential at its inner atoms. They are the bulk material's, and lack a thin layer's confinement, though a monolayer's are those of the lone sheet. A crystal's have r²SCAN's shift from spin–orbit coupling, which nothing else has, and a glass's lie in the tails of its bands. No energy has vibrations or temperature.", "known_errors": "Against 10 measured levels of dangling bonds at Si and SiC under SiO₂, HSE06 was 0.58 eV off on average (28% of the gap). That failed our check, as it did no better between like cases than predicting no change. On Si its +1/0 levels were on average 0.31 eV too low (28%), and its 0/−1 levels 0.13 eV too high (12%). On SiC those of a C adatom over a second-layer C, which may not be the measured centre, were 2.01 eV too high (62%). On the hollow site, which was tried afterwards, its +1/0 level was 0.43 eV too low (13%), and its 0/−1 level 0.92 eV too high (28%). Against 46 measured levels of main-group defects in bulk crystals, placed in the middle of such stacks' channels, HSE06 gave a value for 43, and was 0.13 eV off on average (7% of the gap). That missed our marks, but beat predicting no change between like cases. Against 24 measured levels of transition metals placed likewise, HSE06 was 0.18 eV off on average (13% of the gap). That passed our check. Against 9 measured levels in insulators, which are less surely assigned, HSE06 gave a value for 7, and was 0.54 eV off on average (8% of the insulator's calculated gap), mostly too low. That missed our marks, but beat predicting no change between like cases. Against 36 measured valence offsets at insulators, HSE06 was 0.73 eV off on average (36% of their size), mostly too low. That missed our marks, but beat predicting no change between like cases. HSE06's isotropic hyperfine couplings were a median of 22% from 9 measured ones. That missed our marks, but beat predicting no change between like cases. This stack's HSE06 barrier for holes from 4H-SiC into amorphous Al₂O₃, at its (0001) face, is 0.25 eV (14%) under one laboratory's measurement. This stack's HSE06 barrier for electrons from 4H-SiC into amorphous Al₂O₃, at its (0001) face, is 0.89 eV (57%) under one laboratory's measurement. A 4×4 k-mesh moved r²SCAN's formation energies of seven defects by up to 0.03 eV (about 1%) in a stack on Si that is 12 Å wide, and a Si vacancy's by 0.18 eV (about 5%) in one of 11 Å. The search for forms had one round unless the method says two, and it can miss a lower one, above all in a glass. After one round, a harder search put some charge over 0.1 eV lower in r²SCAN in 18 of 70 random defects, by 0.55 eV on average (19% of those formation energies) and up to 1.3. After two, a third round did so in 8 of 50 others, by 0.47 eV on average (23% of those formation energies) and up to 1.0. A state with fewer than two unpaired electrons had our DFT code's light search for lower electronic states, and its standard one lowered none of 180 such states. In 139 defects, VASP's r²SCAN levels on the same structures differed by 0.02 eV on average (0.8% of the first layer's HSE06 gap).", "notes": ["In HSE06's charge +2, +1 and 0 a neighbouring C has moved into the vacant site and left its own, which makes another defect. So a level between such a charge and another joins two different defects.", "In HSE06's charge −3 and −4 a neighbouring Al has moved into the vacant site and left its own, which makes another defect. So a level between such a charge and another joins two different defects.", "In HSE06 these atoms have left their sites in the clean stack, by up to 1.6 Å: in charge −1 and −2, Al197. The energies and levels of such a charge include that rearrangement.", "In charge 0 the atoms ended in different forms in HSE06 and r²SCAN, so part of their difference is one of structure.", "HSE06's charge 0 has opposed spins, and is a broken-symmetry state.", "HSE06's charge −1 has opposed spins, and is a broken-symmetry state.", "In TASK charge 0 has another spin than in HSE06."], "conventions": "Edges, levels and orbitals count from each functional's own valence edge of 4H-SiC, where that layer comes nearest to the defect. A formation energy has the Fermi level there, and exchanges atoms with Si. A solid element has its r²SCAN structure, a dense k-mesh, and no spin unless it's Cr, Mn, Fe, Co or Ni. Atoms keep their numbers in the clean stack. The near atoms' places count from the defect's centre, with z across the layers. Each is at its periodic image nearest that, so a bond may cross the cell's edge. An IAO charge is an atom's charge in our DFT code's intrinsic atomic orbitals. A distortion includes any shift of whole layers against each other, which so small a cell can exaggerate.", "the_site_in_the_clean_stack_in_HSE06": {"atoms": [{"atom": "Si141", "bonds_angstrom": ["O 1.646", "C 1.876", "C 1.884", "C 1.895"], "bond_angles_degrees": [104.4, 107.1, 108.3, 108.9, 111.2, 116.9], "iao_charge": 1.28}], "distances_between_its_neighbours_angstrom": [2.79, 2.87, 3.02, 3.04, 3.06, 3.1]}, "band_edges_eV": {"HSE06": {"4H-SiC": {"valence": 0.0, "conduction": 3.13}, "amorphous Al₂O₃": {"valence": -1.6, "conduction": 3.84}}, "HISS": {"4H-SiC": {"valence": 0.0, "conduction": 3.67}, "amorphous Al₂O₃": {"valence": -1.92, "conduction": 4.59}}, "TASK": {"4H-SiC": {"valence": 0.0, "conduction": 2.96}, "amorphous Al₂O₃": {"valence": -1.37, "conduction": 4.75}}, "r²SCAN": {"4H-SiC": {"valence": 0.0, "conduction": 2.6}, "amorphous Al₂O₃": {"valence": -1.2, "conduction": 3.17}}, "G₀W₀ from HSE06, in the bulk crystal, on HSE06's scale, with no like correction to the defect's levels": {"known_error": "G₀W₀'s edges aren't shown to be better than the hybrids'. It has no vertex terms or vibrations, its gap of Si is 1.41 eV, or 26% over the 1.12 measured at room temperature, and a start from r²SCAN made seven crystals' gaps 6 to 15% narrower.", "4H-SiC": {"valence": -0.68, "conduction": 3.01}}}, "lowest held charges as the Fermi level rises through the gap of 4H-SiC": {"HSE06": ["+2", "−4"], "HISS": ["+2", "−4"], "TASK": ["+2", "−4"], "r²SCAN": ["+2", "−4"]}, "charge_transition_levels": [{"charges": "+2/+1", "eV": {"HSE06": 1.96, "HISS": 2.24, "TASK": 1.82, "r²SCAN": 1.56}, "against 4H-SiC": {"in the gap": ["HSE06", "HISS", "TASK", "r²SCAN"]}, "in_HSE06": {"both_charges_can_be_the_lowest": false, "mass_weighted_distortion_angstrom_root_u": 3.9, "note": "The two charges differ in their bonds, so the distortion and any relaxation energy include that rebonding, which may have a barrier.", "from the edges of 4H-SiC, eV": {"over_valence": 1.96, "under_conduction": 1.17}, "from the edges of amorphous Al₂O₃, eV": {"over_valence": 3.56, "under_conduction": 1.88}, "at the fixed atoms of charge +2": {"vertical_level_eV": 2.68, "relaxation_energy_eV": 0.71}, "at the fixed atoms of charge +1": {"vertical_level_eV": 1.09, "relaxation_energy_eV": 0.88}, "eV in a cell of twice the area": 1.97}}, {"charges": "+2/−4", "eV": {"HSE06": 1.69, "HISS": 1.97, "TASK": 1.25, "r²SCAN": 1.24}, "against 4H-SiC": {"in the gap": ["HSE06", "HISS", "TASK", "r²SCAN"]}, "in_HSE06": {"both_charges_can_be_the_lowest": true, "mass_weighted_distortion_angstrom_root_u": 22.1, "note": "The two charges differ in their bonds, so the distortion and any relaxation energy include that rebonding, which may have a barrier.", "from the edges of 4H-SiC, eV": {"over_valence": 1.69, "under_conduction": 1.45}, "from the edges of amorphous Al₂O₃, eV": {"over_valence": 3.29, "under_conduction": 2.15}, "eV in a cell of twice the area": 1.7}}, {"charges": "+1/0", "eV": {"HSE06": 2.29, "HISS": 2.58, "TASK": 1.93, "r²SCAN": 1.7}, "against 4H-SiC": {"in the gap": ["HSE06", "HISS", "TASK", "r²SCAN"]}, "in_HSE06": {"both_charges_can_be_the_lowest": false, "mass_weighted_distortion_angstrom_root_u": 5.5, "note": "The two charges differ in their bonds, so the distortion and any relaxation energy include that rebonding, which may have a barrier.", "from the edges of 4H-SiC, eV": {"over_valence": 2.29, "under_conduction": 0.84}, "from the edges of amorphous Al₂O₃, eV": {"over_valence": 3.89, "under_conduction": 1.55}, "at the fixed atoms of charge +1": {"vertical_level_eV": 3.11, "relaxation_energy_eV": 0.82}, "at the fixed atoms of charge 0": {"vertical_level_eV": 1.56, "relaxation_energy_eV": 0.73}, "eV in a cell of twice the area": 2.34}}, {"charges": "0/−1", "eV": {"HSE06": 1.61, "HISS": 1.41, "TASK": 0.52, "r²SCAN": 0.82}, "against 4H-SiC": {"in the gap": ["HSE06", "HISS", "TASK", "r²SCAN"]}, "in_HSE06": {"both_charges_can_be_the_lowest": false, "mass_weighted_distortion_angstrom_root_u": 15.9, "note": "The two charges differ in their bonds, so the distortion and any relaxation energy include that rebonding, which may have a barrier.", "from the edges of 4H-SiC, eV": {"over_valence": 1.61, "under_conduction": 1.52}, "from the edges of amorphous Al₂O₃, eV": {"over_valence": 3.21, "under_conduction": 2.23}, "at the fixed atoms of charge 0": {"vertical_level_eV": 3.45, "relaxation_energy_eV": 1.84}, "at the fixed atoms of charge −1": {"vertical_level_eV": -0.03, "relaxation_energy_eV": 1.64}, "eV in a cell of twice the area": 1.74}}, {"charges": "−1/−2", "eV": {"HSE06": 1.79, "HISS": 2.32, "TASK": 1.34, "r²SCAN": 1.39}, "against 4H-SiC": {"in the gap": ["HSE06", "HISS", "TASK", "r²SCAN"]}, "in_HSE06": {"both_charges_can_be_the_lowest": false, "mass_weighted_distortion_angstrom_root_u": 1.2, "from the edges of 4H-SiC, eV": {"over_valence": 1.79, "under_conduction": 1.34}, "from the edges of amorphous Al₂O₃, eV": {"over_valence": 3.39, "under_conduction": 2.05}, "at the fixed atoms of charge −1": {"vertical_level_eV": 2.21, "relaxation_energy_eV": 0.42}, "at the fixed atoms of charge −2": {"vertical_level_eV": 1.36, "relaxation_energy_eV": 0.43}, "eV in a cell of twice the area": 1.79}}, {"charges": "−2/−3", "eV": {"HSE06": 1.08, "HISS": 1.7, "TASK": 0.82, "r²SCAN": 0.82}, "against 4H-SiC": {"in the gap": ["HSE06", "HISS", "TASK", "r²SCAN"]}, "in_HSE06": {"both_charges_can_be_the_lowest": false, "mass_weighted_distortion_angstrom_root_u": 15.5, "note": "The two charges differ in their bonds, so the distortion and any relaxation energy include that rebonding, which may have a barrier.", "from the edges of 4H-SiC, eV": {"over_valence": 1.08, "under_conduction": 2.05}, "from the edges of amorphous Al₂O₃, eV": {"over_valence": 2.68, "under_conduction": 2.75}, "at the fixed atoms of charge −2": {"vertical_level_eV": 3.06, "relaxation_energy_eV": 1.98}, "eV in a cell of twice the area": 0.9}}, {"charges": "−3/−4", "eV": {"HSE06": 1.37, "HISS": 1.54, "TASK": 1.05, "r²SCAN": 1.14}, "against 4H-SiC": {"in the gap": ["HSE06", "HISS", "TASK", "r²SCAN"]}, "in_HSE06": {"both_charges_can_be_the_lowest": false, "mass_weighted_distortion_angstrom_root_u": 1.4, "from the edges of 4H-SiC, eV": {"over_valence": 1.37, "under_conduction": 1.76}, "from the edges of amorphous Al₂O₃, eV": {"over_valence": 2.97, "under_conduction": 2.46}, "at the fixed atoms of charge −3": {"vertical_level_eV": 1.99, "relaxation_energy_eV": 0.62}, "at the fixed atoms of charge −4": {"vertical_level_eV": 1.01, "relaxation_energy_eV": 0.37}, "eV in a cell of twice the area": 1.44}}], "U = E(q+1) + E(q−1) − 2E(q), in eV, by q": {"+1": {"HSE06": 0.33, "HISS": 0.35, "TASK": 0.11, "r²SCAN": 0.13}, "0": {"HSE06": -0.68, "HISS": -1.18, "TASK": -1.41, "r²SCAN": -0.87}, "−1": {"HSE06": 0.18, "HISS": 0.92, "TASK": 0.81, "r²SCAN": 0.56}, "−2": {"HSE06": -0.71, "HISS": -0.62, "TASK": -0.51, "r²SCAN": -0.57}, "−3": {"HSE06": 0.29, "HISS": -0.16, "TASK": 0.22, "r²SCAN": 0.33}}, "charge_states": [{"charge": "+2", "formation_energy_eV": {"HSE06": 3.9, "HISS": 3.88, "r²SCAN": 4.84}, "in_HSE06": {"net_spin_moment_mu_B": 0, "atoms": [{"atom": "O156", "bonds_angstrom": {"C129": 1.277, "Al197": 1.921}, "bond_angles_degrees": [127.5], "iao_charge": -0.48, "iao_charge_in_the_clean_stack": -0.88}, {"atom": "C132", "bonds_angstrom": {"C129": 1.508, "Si117": 1.948, "Si144": 1.953, "Si147": 1.974}, "bond_angles_degrees": [96.2, 104.2, 104.9, 108.3, 118.7, 122.6], "iao_charge": -0.78, "iao_charge_in_the_clean_stack": -1.1}, {"atom": "C125", "bonds_angstrom": {"C129": 1.518, "Si110": 1.922, "Si137": 1.95, "Si142": 1.974}, "bond_angles_degrees": [95.0, 104.7, 105.1, 106.4, 121.1, 121.5], "iao_charge": -0.8, "iao_charge_in_the_clean_stack": -1.12}, {"atom": "C129", "bonds_angstrom": {"O156": 1.277, "C132": 1.508, "C125": 1.518}, "bond_angles_degrees": [116.0, 116.6, 125.6], "iao_charge": 0.4, "iao_charge_in_the_clean_stack": -1.1}, {"atom": "Si114", "bonds_angstrom": {"C100": 1.869, "C105": 1.871, "C96": 1.883}, "bond_angles_degrees": [108.3, 109.7, 111.5], "iao_charge": 0.78, "iao_charge_in_the_clean_stack": 1.06}, {"atom": "Si145", "bonds_angstrom": {"O160": 1.636, "C133": 1.838, "C130": 1.845}, "bond_angles_degrees": [104.3, 114.1, 114.4], "iao_charge": 1.11, "iao_charge_in_the_clean_stack": 1.27}, {"atom": "Si150", "bonds_angstrom": {"O165": 1.594, "C135": 1.838, "C121": 1.838}, "bond_angles_degrees": [109.9, 111.9, 114.5], "iao_charge": 1.17, "iao_charge_in_the_clean_stack": 1.29}, {"atom": "O157", "bonds_angstrom": {"Si142": 1.635, "Al248": 1.766}, "bond_angles_degrees": [127.5], "iao_charge": -0.88, "iao_charge_in_the_clean_stack": -0.86}], "distances_across_the_defect_angstrom": {"O156–C129": 1.28, "C132–C129": 1.51, "C125–C129": 1.52, "O156–C132": 2.37, "O156–C125": 2.38, "C132–C125": 2.69}, "new_bonds_angstrom": {"C125–C129": 1.52, "C129–C132": 1.51, "C129–O156": 1.28, "Al197–O278": 1.99, "O226–Al268": 1.92}, "broken_bonds_angstrom": {"Si114–C129": 3.62, "C129–Si145": 3.71, "C129–Si150": 3.71, "O157–Al268": 2.61, "O160–Al201": 2.66, "O165–Al217": 2.39, "Al248–O278": 2.8}, "largest_move_of_a_host_atom_angstrom": {"within 5 Å": 2.51, "beyond": 0.27}, "localised_orbitals": [{"eV": 2.45, "spin": "both", "filling": 0.0, "share_on_the_near_atoms": 0.69, "largest_shares": {"C129": 0.18, "Si145": 0.12, "Si150": 0.11, "O156": 0.06}}, {"eV": 2.6, "spin": "both", "filling": 0.0, "share_on_the_near_atoms": 0.71, "largest_shares": {"C129": 0.2, "Si145": 0.1, "Si150": 0.09, "O156": 0.07}}], "included_correction_for_periodic_images_eV": 0.38, "near_atoms_angstrom": {"C129": [-0.59, -0.2, 0.06], "O156": [-0.5, -0.16, 1.33], "C125": [-1.16, 1.04, -0.62], "C132": [-0.46, -1.56, -0.57], "Si142": [-0.75, 2.85, 0.04], "Si147": [0.86, -2.89, 0.05], "Si110": [-1.2, 1.19, -2.53], "Si117": [-0.39, -1.69, -2.51], "Si137": [-3.0, 0.71, -0.05], "Si144": [-2.18, -2.24, 0.03], "Si145": [2.21, 2.22, -0.22], "O160": [2.02, 1.96, 1.38], "C96": [0.1, 0.01, -3.14], "Si150": [3.07, -0.72, -0.17], "Si114": [1.81, 0.53, -2.55], "Al197": [-1.89, -0.45, 2.62], "O165": [2.92, -0.51, 1.4], "O157": [-0.67, 2.76, 1.67], "O152": [-2.97, 0.8, 1.59], "Al248": [0.7, 2.23, 2.65], "C135": [2.55, -2.4, -0.7], "C130": [0.91, 3.47, -0.64], "C100": [2.2, 2.25, -3.17], "C105": [3.06, -0.72, -3.18], "C133": [3.91, 2.7, -0.71], "C121": [4.77, -0.25, -0.71]}}, "change of HSE06's formation energy in a cell of twice the area, eV": -0.07, "higher_forms_without_the_electronic_search": {"r²SCAN": [{"eV_higher": 0.1, "net_spin_moment_mu_B": 0, "new_bonds_angstrom": {"C125–C129": 1.52, "C129–C132": 1.51, "C129–O156": 1.29}, "broken_bonds_angstrom": {"Si114–C129": 3.57, "C129–Si145": 3.66, "C129–Si150": 3.65, "O160–Al201": 2.57, "O165–Al217": 2.48}}, {"eV_higher": 0.36, "net_spin_moment_mu_B": 0, "new_bonds_angstrom": {"C125–C132": 1.52, "C129–C132": 1.54, "C132–O156": 1.27}, "broken_bonds_angstrom": {"Si117–C132": 3.43, "C132–Si144": 3.47, "C132–Si147": 3.61, "O159–Al221": 2.89}}, {"eV_higher": 2.31, "net_spin_moment_mu_B": 0, "new_bonds_angstrom": {"C125–O156": 1.65, "C129–O156": 1.65, "C132–O156": 1.74}, "broken_bonds_angstrom": {"O156–Al197": 3.69, "O159–Al221": 2.68}}]}}, {"charge": "+1", "formation_energy_eV": {"HSE06": 5.87, "HISS": 6.11, "r²SCAN": 6.41}, "in_HSE06": {"net_spin_moment_mu_B": 1, "atoms": [{"atom": "O156", "bonds_angstrom": {"C129": 1.278, "Al197": 1.901}, "bond_angles_degrees": [127.8], "iao_charge": -0.49, "iao_charge_in_the_clean_stack": -0.88}, {"atom": "C132", "bonds_angstrom": {"C129": 1.508, "Si117": 1.948, "Si144": 1.949, "Si147": 1.97}, "bond_angles_degrees": [96.5, 103.4, 105.4, 108.2, 119.3, 122.3], "iao_charge": -0.78, "iao_charge_in_the_clean_stack": -1.1}, {"atom": "C125", "bonds_angstrom": {"C129": 1.513, "Si110": 1.919, "Si137": 1.956, "Si142": 1.984}, "bond_angles_degrees": [94.9, 104.8, 105.7, 106.7, 120.0, 122.0], "iao_charge": -0.79, "iao_charge_in_the_clean_stack": -1.12}, {"atom": "C129", "bonds_angstrom": {"O156": 1.278, "C132": 1.508, "C125": 1.513}, "bond_angles_degrees": [115.7, 116.6, 125.9], "iao_charge": 0.4, "iao_charge_in_the_clean_stack": -1.1}, {"atom": "Si145", "bonds_angstrom": {"O160": 1.674, "C130": 1.85, "C133": 1.871}, "bond_angles_degrees": [101.0, 109.8, 115.0], "iao_charge": 0.93, "iao_charge_in_the_clean_stack": 1.27}, {"atom": "Si114", "bonds_angstrom": {"C105": 1.883, "C100": 1.919, "C96": 1.922, "Si150": 2.561}, "bond_angles_degrees": [80.0, 104.0, 107.3, 109.1, 125.2, 125.3], "iao_charge": 0.71, "iao_charge_in_the_clean_stack": 1.06}, {"atom": "Si150", "bonds_angstrom": {"O165": 1.611, "C135": 1.882, "C121": 1.885, "Si114": 2.561}, "bond_angles_degrees": [98.4, 99.8, 105.4, 108.9, 113.2, 129.5], "iao_charge": 1.05, "iao_charge_in_the_clean_stack": 1.29}, {"atom": "O157", "bonds_angstrom": {"Si142": 1.646, "Al248": 1.773}, "bond_angles_degrees": [127.3], "iao_charge": -0.87, "iao_charge_in_the_clean_stack": -0.86}], "distances_across_the_defect_angstrom": {"O156–C129": 1.28, "C132–C129": 1.51, "C125–C129": 1.51, "O156–C132": 2.36, "O156–C125": 2.38, "C132–C125": 2.69}, "new_bonds_angstrom": {"Si114–Si150": 2.56, "C125–C129": 1.51, "C129–C132": 1.51, "C129–O156": 1.28, "Al197–O278": 2.0, "O226–Al268": 1.96}, "broken_bonds_angstrom": {"Si114–C129": 3.57, "C129–Si145": 3.74, "C129–Si150": 3.57, "O157–Al268": 2.52, "O165–Al217": 2.91, "Al248–O278": 2.76}, "largest_move_of_a_host_atom_angstrom": {"within 5 Å": 2.51, "beyond": 0.27}, "hirshfeld_spins": {"Si145": 0.39, "Si150": 0.1, "Si114": 0.08}, "hyperfine_couplings_MHz": [{"atom": "Si145", "isotope": "Si-29", "isotropic": -646.5, "principal_values": [-760.9, -589.5, -588.9]}, {"atom": "Si150", "isotope": "Si-29", "isotropic": -109.3, "principal_values": [-129.1, -100.0, -98.6]}, {"atom": "Si114", "isotope": "Si-29", "isotropic": -52.5, "principal_values": [-63.4, -49.2, -44.9]}, {"atom": "C130", "isotope": "C-13", "isotropic": 38.6, "principal_values": [32.5, 33.0, 50.3]}], "localised_orbitals": [{"eV": 1.34, "spin": "up", "filling": 1.0, "share_on_the_near_atoms": 0.59, "largest_shares": {"Si145": 0.33, "Si150": 0.1, "Si114": 0.1, "C130": 0.07}}, {"eV": 2.87, "spin": "down", "filling": 0.0, "share_on_the_near_atoms": 0.82, "largest_shares": {"C129": 0.36, "O156": 0.13, "C125": 0.06, "C132": 0.06}}, {"eV": 2.88, "spin": "up", "filling": 0.0, "share_on_the_near_atoms": 0.83, "largest_shares": {"C129": 0.38, "O156": 0.13, "C125": 0.06, "C132": 0.06}}], "included_correction_for_periodic_images_eV": 0.11, "near_atoms_angstrom": {"C129": [-0.6, -0.18, 0.05], "O156": [-0.51, -0.15, 1.33], "C125": [-1.16, 1.05, -0.62], "C132": [-0.46, -1.55, -0.58], "O165": [2.72, -0.18, 1.19], "Si142": [-0.76, 2.88, 0.04], "Si147": [0.87, -2.86, 0.04], "Si150": [2.92, -0.58, -0.35], "Si110": [-1.18, 1.18, -2.53], "Si117": [-0.38, -1.7, -2.52], "Si137": [-3.01, 0.72, -0.06], "Si114": [1.86, 0.42, -2.46], "Si144": [-2.19, -2.24, 0.02], "C96": [0.12, -0.01, -3.14], "Si145": [2.16, 2.33, -0.13], "Al197": [-1.88, -0.45, 2.6], "O157": [-0.72, 2.76, 1.68], "O152": [-2.97, 0.8, 1.59], "O160": [2.07, 2.41, 1.54], "C135": [2.55, -2.4, -0.7], "Al248": [0.66, 2.31, 2.7], "C130": [0.87, 3.56, -0.61], "C100": [2.19, 2.19, -3.12], "C105": [3.09, -0.77, -3.25], "C121": [4.74, -0.25, -0.72], "C133": [3.9, 2.73, -0.69]}}, "change of HSE06's formation energy in a cell of twice the area, eV": -0.07, "higher_forms_without_the_electronic_search": {"HSE06": [{"eV_higher": 0.08, "net_spin_moment_mu_B": 1, "new_bonds_angstrom": {"C125–C129": 1.57, "C129–C132": 1.56, "C129–O156": 1.36}, "broken_bonds_angstrom": {"Si114–C129": 3.49, "C129–Si145": 3.55, "C129–Si150": 3.55, "O160–Al201": 2.52, "O165–Al217": 2.48}}], "r²SCAN": [{"eV_higher": 0.05, "net_spin_moment_mu_B": 1, "new_bonds_angstrom": {"C125–C129": 1.58, "C129–C132": 1.57, "C129–O156": 1.36, "Al197–O278": 2.07, "O226–Al268": 1.98}, "broken_bonds_angstrom": {"Si114–C129": 3.51, "C129–Si145": 3.54, "C129–Si150": 3.57, "O157–Al268": 2.46, "O160–Al201": 2.64, "Al248–O278": 2.6}}, {"eV_higher": 0.13, "net_spin_moment_mu_B": 1, "new_bonds_angstrom": {"Si110–C129": 1.91, "Si114–Si150": 2.46, "C125–C129": 1.58, "C125–C132": 1.57, "C125–O156": 1.36, "C129–Si137": 1.89, "C129–Si142": 1.93, "Si145–O165": 1.84}, "broken_bonds_angstrom": {"Si110–C125": 2.98, "Si114–C129": 3.64, "C125–Si137": 2.66, "C125–Si142": 3.05, "C129–Si145": 3.71, "C129–Si150": 4.35, "O165–Al217": 3.76}}, {"eV_higher": 0.17, "net_spin_moment_mu_B": 1, "new_bonds_angstrom": {"C125–C129": 1.56, "C125–C132": 1.51, "C125–O156": 1.28}, "broken_bonds_angstrom": {"Si110–C125": 3.4, "C125–Si137": 3.31, "C125–Si142": 3.61}}, {"eV_higher": 0.25, "net_spin_moment_mu_B": 1, "new_bonds_angstrom": {"C125–C132": 1.52, "C129–C132": 1.55, "C132–O156": 1.28}, "broken_bonds_angstrom": {"Si117–C132": 3.36, "C132–Si144": 3.42, "C132–Si147": 3.45}}, {"eV_higher": 0.66, "net_spin_moment_mu_B": 1, "new_bonds_angstrom": {"C125–O156": 1.53, "C129–O156": 1.54}, "broken_bonds_angstrom": {"O152–Al268": 2.34, "O156–Al197": 3.7}}, {"eV_higher": 0.75, "net_spin_moment_mu_B": 1, "new_bonds_angstrom": {"C125–O156": 1.55, "C132–O156": 1.56}, "broken_bonds_angstrom": {"O156–Al197": 3.2}}]}}, {"charge": "0", "formation_energy_eV": {"HSE06": 8.16, "HISS": 8.7, "r²SCAN": 8.1}, "in_HSE06": {"net_spin_moment_mu_B": 0, "atoms": [{"atom": "O156", "bonds_angstrom": {"C129": 1.36, "Al197": 1.812}, "bond_angles_degrees": [123.7], "iao_charge": -0.6, "iao_charge_in_the_clean_stack": -0.88}, {"atom": "C132", "bonds_angstrom": {"C129": 1.557, "Si144": 1.89, "Si117": 1.929, "Si147": 1.932}, "bond_angles_degrees": [102.5, 103.5, 107.0, 107.5, 116.8, 118.9], "iao_charge": -0.8, "iao_charge_in_the_clean_stack": -1.1}, {"atom": "C125", "bonds_angstrom": {"C129": 1.568, "Si137": 1.898, "Si110": 1.901, "Si142": 1.937}, "bond_angles_degrees": [98.6, 103.7, 106.0, 108.5, 117.5, 121.4], "iao_charge": -0.81, "iao_charge_in_the_clean_stack": -1.12}, {"atom": "C129", "bonds_angstrom": {"O156": 1.36, "C132": 1.557, "C125": 1.568}, "bond_angles_degrees": [113.8, 114.8, 124.0], "iao_charge": 0.13, "iao_charge_in_the_clean_stack": -1.1}, {"atom": "Si145", "bonds_angstrom": {"O160": 1.676, "C130": 1.855, "C133": 1.887}, "bond_angles_degrees": [101.4, 112.5, 112.8], "iao_charge": 0.94, "iao_charge_in_the_clean_stack": 1.27}, {"atom": "Si114", "bonds_angstrom": {"C105": 1.893, "C96": 1.924, "C100": 1.926, "Si150": 2.541}, "bond_angles_degrees": [80.4, 103.6, 106.9, 108.1, 125.5, 125.8], "iao_charge": 0.71, "iao_charge_in_the_clean_stack": 1.06}, {"atom": "Si150", "bonds_angstrom": {"O165": 1.607, "C135": 1.884, "C121": 1.894, "Si114": 2.541}, "bond_angles_degrees": [98.7, 100.1, 104.7, 108.3, 113.1, 130.1], "iao_charge": 1.06, "iao_charge_in_the_clean_stack": 1.29}, {"atom": "O165", "bonds_angstrom": {"Si150": 1.607, "Al264": 1.766}, "bond_angles_degrees": [153.5], "iao_charge": -0.89, "iao_charge_in_the_clean_stack": -0.86}], "distances_across_the_defect_angstrom": {"O156–C129": 1.36, "C132–C129": 1.56, "C125–C129": 1.57, "O156–C132": 2.45, "O156–C125": 2.47, "C132–C125": 2.76}, "new_bonds_angstrom": {"Si114–Si150": 2.54, "C125–C129": 1.57, "C129–C132": 1.56, "C129–O156": 1.36}, "broken_bonds_angstrom": {"Si114–C129": 3.44, "C129–Si145": 3.57, "C129–Si150": 3.43, "O165–Al217": 2.9}, "largest_move_of_a_host_atom_angstrom": {"within 5 Å": 2.37, "beyond": 0.25}, "hirshfeld_spins": {"C129": 0.49, "Si145": -0.39, "O156": 0.13, "Si150": -0.08}, "localised_orbitals": [{"eV": 1.72, "spin": "down", "filling": 1.0, "share_on_the_near_atoms": 0.59, "largest_shares": {"Si145": 0.33, "Si114": 0.1, "Si150": 0.1, "C130": 0.06}}, {"eV": 1.82, "spin": "up", "filling": 1.0, "share_on_the_near_atoms": 0.86, "largest_shares": {"C129": 0.42, "O156": 0.13, "C125": 0.07, "C132": 0.06}}, {"eV": 4.19, "spin": "down", "filling": 0.0, "share_on_the_near_atoms": 0.48, "largest_shares": {"C129": 0.18, "O156": 0.05, "Si114": 0.03}}], "included_correction_for_periodic_images_eV": 0.0, "near_atoms_angstrom": {"C129": [-0.46, -0.14, 0.04], "O156": [-0.43, -0.13, 1.4], "C125": [-1.17, 1.09, -0.61], "C132": [-0.47, -1.58, -0.57], "Si147": [0.86, -2.85, 0.03], "O165": [2.73, -0.19, 1.2], "Si150": [2.91, -0.58, -0.35], "Si142": [-0.76, 2.9, -0.06], "Si110": [-1.18, 1.19, -2.51], "Si137": [-2.94, 0.75, -0.02], "Si117": [-0.38, -1.7, -2.49], "Si114": [1.86, 0.43, -2.43], "Si144": [-2.15, -2.24, -0.04], "Al197": [-1.83, -0.61, 2.45], "C96": [0.12, -0.01, -3.12], "Si145": [2.13, 2.31, -0.08], "O152": [-2.83, 0.87, 1.66], "O160": [1.97, 2.37, 1.58], "C135": [2.56, -2.39, -0.7], "C130": [0.89, 3.57, -0.62], "Al264": [3.08, 0.78, 2.64], "C100": [2.19, 2.19, -3.12], "C105": [3.09, -0.76, -3.24], "C133": [3.88, 2.72, -0.66], "C121": [4.74, -0.25, -0.71]}}, "change of HSE06's formation energy in a cell of twice the area, eV": -0.02, "higher_forms_without_the_electronic_search": {"HSE06": [{"eV_higher": 0.1, "net_spin_moment_mu_B": 0, "new_bonds_angstrom": {"C132–O156": 1.49}}], "r²SCAN": [{"eV_higher": 0.13, "net_spin_moment_mu_B": 2, "new_bonds_angstrom": {"Si114–Si150": 2.56, "C125–C129": 1.58, "C129–C132": 1.57, "C129–O156": 1.37}, "broken_bonds_angstrom": {"Si114–C129": 3.43, "C129–Si145": 3.55, "C129–Si150": 3.41, "O165–Al217": 2.85}}, {"eV_higher": 0.19, "net_spin_moment_mu_B": 2, "new_bonds_angstrom": {"Si114–Si145": 2.58, "C125–C129": 1.58, "C129–C132": 1.57, "C129–O156": 1.37, "Al197–O278": 2.06, "O226–Al268": 1.99}, "broken_bonds_angstrom": {"Si114–C129": 3.46, "C129–Si145": 3.38, "C129–Si150": 3.58, "O157–Al268": 2.44, "O160–Al201": 2.76, "Al248–O278": 2.63}}, {"eV_higher": 0.26, "net_spin_moment_mu_B": 0, "new_bonds_angstrom": {"C125–O156": 1.53, "C129–O156": 1.54}, "broken_bonds_angstrom": {"O152–Al268": 2.39, "O156–Al197": 3.69}}, {"eV_higher": 0.3, "net_spin_moment_mu_B": 0, "new_bonds_angstrom": {"C125–O156": 1.56, "C132–O156": 1.56}, "broken_bonds_angstrom": {"O156–Al197": 2.94}}, {"eV_higher": 0.46, "net_spin_moment_mu_B": 0, "new_bonds_angstrom": {"C132–O156": 1.51}}, {"eV_higher": 0.83, "net_spin_moment_mu_B": 2, "new_bonds_angstrom": {"O156–Al248": 1.87, "O162–Al197": 1.93}, "broken_bonds_angstrom": {"O152–Al197": 3.62, "O159–Al221": 2.85, "Al197–O238": 3.38}}, {"eV_higher": 1.27, "net_spin_moment_mu_B": 0, "new_bonds_angstrom": {"O156–Al248": 1.81}, "broken_bonds_angstrom": {"O159–Al221": 2.85, "Al197–O238": 2.67}}]}}, {"charge": "−1", "formation_energy_eV": {"HSE06": 9.77, "HISS": 10.11, "r²SCAN": 8.93}, "in_HSE06": {"net_spin_moment_mu_B": 1, "atoms": [{"atom": "O156", "bonds_angstrom": {"Al197": 1.698, "Al248": 1.814}, "bond_angles_degrees": [137.4], "iao_charge": -0.96, "iao_charge_in_the_clean_stack": -0.88}, {"atom": "C132", "bonds_angstrom": {"Si117": 1.828, "Si147": 1.831, "Si144": 1.841}, "bond_angles_degrees": [112.8, 115.3, 116.9], "iao_charge": -0.87, "iao_charge_in_the_clean_stack": -1.1}, {"atom": "C125", "bonds_angstrom": {"Si110": 1.831, "Si142": 1.848, "Si137": 1.86}, "bond_angles_degrees": [111.9, 115.4, 117.4], "iao_charge": -0.85, "iao_charge_in_the_clean_stack": -1.12}, {"atom": "C129", "bonds_angstrom": {"Si145": 1.826, "Si114": 1.834, "Si150": 1.838}, "bond_angles_degrees": [114.4, 114.6, 115.2], "iao_charge": -0.85, "iao_charge_in_the_clean_stack": -1.1}, {"atom": "O152", "bonds_angstrom": {"Si137": 1.606, "Al268": 1.791}, "bond_angles_degrees": [131.5], "iao_charge": -0.91, "iao_charge_in_the_clean_stack": -0.85}, {"atom": "Al197", "bonds_angstrom": {"O156": 1.698, "O159": 1.771, "O211": 1.856, "O162": 1.934}, "bond_angles_degrees": [94.4, 104.7, 106.1, 112.2, 115.9, 123.3], "iao_charge": 1.32, "iao_charge_in_the_clean_stack": 1.3}, {"atom": "O159", "bonds_angstrom": {"Si144": 1.619, "Al197": 1.771}, "bond_angles_degrees": [119.6], "iao_charge": -0.91, "iao_charge_in_the_clean_stack": -0.86}, {"atom": "Al221", "bonds_angstrom": {"O223": 1.823, "O154": 1.829, "O238": 1.847, "O199": 1.949, "O155": 2.002}, "iao_charge": 1.3, "iao_charge_in_the_clean_stack": 1.28}], "distances_across_the_defect_angstrom": {"O156–C129": 3.17, "O156–C125": 3.17, "O156–C132": 3.36, "C132–C125": 3.39, "C125–C129": 3.39, "C132–C129": 3.4}, "new_bonds_angstrom": {"O156–Al248": 1.81, "O162–Al197": 1.93}, "broken_bonds_angstrom": {"O152–Al197": 3.63, "O159–Al221": 2.86, "Al197–O238": 3.38}, "largest_move_of_a_host_atom_angstrom": {"within 5 Å": 1.61, "beyond": 0.4}, "hirshfeld_spins": {"C129": 0.58, "C132": 0.57, "C125": -0.55}, "hyperfine_couplings_MHz": [{"atom": "C129", "isotope": "C-13", "isotropic": 109.4, "principal_values": [45.8, 46.6, 235.8]}, {"atom": "C132", "isotope": "C-13", "isotropic": 98.5, "principal_values": [35.8, 36.4, 223.3]}, {"atom": "C125", "isotope": "C-13", "isotropic": -99.0, "principal_values": [-219.3, -39.5, -38.4]}, {"atom": "Si147", "isotope": "Si-29", "isotropic": 35.9, "principal_values": [33.8, 36.2, 37.8]}], "localised_orbitals": [{"eV": -0.69, "spin": "down", "filling": 1.0, "share_on_the_near_atoms": 0.58, "largest_shares": {"O156": 0.5}}, {"eV": -0.66, "spin": "up", "filling": 1.0, "share_on_the_near_atoms": 0.56, "largest_shares": {"O156": 0.48}}, {"eV": 0.02, "spin": "up", "filling": 1.0, "share_on_the_near_atoms": 0.61, "largest_shares": {"C129": 0.28, "C132": 0.15, "C121": 0.05, "C133": 0.04}}, {"eV": 0.05, "spin": "down", "filling": 1.0, "share_on_the_near_atoms": 0.45, "largest_shares": {"C125": 0.23, "O156": 0.07, "C122": 0.06, "C126": 0.04}}, {"eV": 2.21, "spin": "down", "filling": 0.0, "share_on_the_near_atoms": 0.76, "largest_shares": {"C132": 0.33, "C129": 0.2}}, {"eV": 2.66, "spin": "up", "filling": 0.0, "share_on_the_near_atoms": 0.76, "largest_shares": {"C125": 0.55}}, {"eV": 2.79, "spin": "down", "filling": 0.0, "share_on_the_near_atoms": 0.77, "largest_shares": {"C129": 0.35, "C132": 0.22}}], "included_correction_for_periodic_images_eV": 0.12, "near_atoms_angstrom": {"O156": [0.11, 0.26, 1.81], "C132": [-0.44, -1.82, -0.78], "C125": [-1.36, 1.44, -0.75], "C129": [1.93, 0.61, -0.76], "Al197": [-0.37, -1.32, 2.22], "Si144": [-2.08, -2.13, -0.01], "Si147": [0.89, -2.85, -0.05], "Si137": [-2.94, 0.86, 0.05], "Si117": [-0.39, -1.66, -2.6], "Si150": [3.03, -0.68, -0.06], "Si142": [-0.76, 3.03, -0.04], "Si110": [-1.24, 1.3, -2.57], "Si145": [2.17, 2.28, -0.05], "Si114": [1.75, 0.55, -2.58], "C96": [0.04, 0.06, -3.2], "O159": [-1.83, -2.09, 1.59], "Al248": [0.49, 1.81, 2.67], "O162": [0.82, -2.74, 1.64], "O152": [-2.92, 1.19, 1.62], "O165": [3.12, -0.66, 1.57], "Al268": [-2.28, 2.59, 2.54], "O211": [-0.56, -1.29, 4.06], "O238": [-3.43, -1.6, 3.62], "O155": [-5.17, -1.76, 1.66], "Al221": [-4.21, -3.07, 2.83], "O154": [-4.22, -4.45, 1.63], "O199": [-3.2, -4.45, 3.78], "O223": [5.38, -2.91, 3.84]}}, "change of HSE06's formation energy in a cell of twice the area, eV": 0.11, "higher_forms_without_the_electronic_search": {"HSE06": [{"eV_higher": 0.13, "net_spin_moment_mu_B": 3, "new_bonds_angstrom": {"O156–Al248": 1.82, "O162–Al197": 1.93}, "broken_bonds_angstrom": {"O152–Al197": 3.64, "O159–Al221": 2.86, "Al197–O238": 3.39}}], "r²SCAN": [{"eV_higher": 0.13, "net_spin_moment_mu_B": 3, "new_bonds_angstrom": {"O156–Al248": 1.84, "O162–Al197": 1.93}, "broken_bonds_angstrom": {"O152–Al197": 3.63, "O159–Al221": 2.83, "Al197–O238": 3.38}}, {"eV_higher": 0.25, "net_spin_moment_mu_B": 1, "new_bonds_angstrom": {"O156–Al248": 1.79}, "broken_bonds_angstrom": {"O159–Al221": 2.8, "Al197–O238": 2.69}}, {"eV_higher": 0.36, "net_spin_moment_mu_B": 3, "new_bonds_angstrom": {"O156–Al248": 1.8}, "broken_bonds_angstrom": {"O159–Al221": 2.79, "Al197–O238": 2.7}}, {"eV_higher": 0.52, "net_spin_moment_mu_B": 1, "new_bonds_angstrom": {"C132–O156": 1.51}}, {"eV_higher": 0.71, "net_spin_moment_mu_B": 1, "new_bonds_angstrom": {"Si137–O156": 1.66, "O162–Al197": 1.87}, "broken_bonds_angstrom": {"C122–Si137": 3.05, "O152–Al197": 3.89, "Al197–O238": 3.06}}, {"eV_higher": 1.53, "net_spin_moment_mu_B": 1, "new_bonds_angstrom": {"Si114–Si145": 2.56, "C125–C129": 1.58, "C129–C132": 1.57, "C129–O156": 1.38, "Si145–Si150": 2.47}, "broken_bonds_angstrom": {"Si114–C129": 3.46, "C129–Si145": 3.22, "C129–Si150": 3.5, "O160–Al201": 2.52}}]}}, {"charge": "−2", "formation_energy_eV": {"HSE06": 11.56, "HISS": 12.43, "r²SCAN": 10.32}, "in_HSE06": {"net_spin_moment_mu_B": 2, "atoms": [{"atom": "O156", "bonds_angstrom": {"Al197": 1.694, "Al248": 1.786}, "bond_angles_degrees": [144.5], "iao_charge": -0.97, "iao_charge_in_the_clean_stack": -0.88}, {"atom": "C132", "bonds_angstrom": {"Si117": 1.794, "Si147": 1.794, "Si144": 1.812}, "bond_angles_degrees": [110.9, 112.8, 114.1], "iao_charge": -1.12, "iao_charge_in_the_clean_stack": -1.1}, {"atom": "C125", "bonds_angstrom": {"Si110": 1.819, "Si142": 1.835, "Si137": 1.846}, "bond_angles_degrees": [112.1, 115.3, 117.5], "iao_charge": -0.9, "iao_charge_in_the_clean_stack": -1.12}, {"atom": "C129", "bonds_angstrom": {"Si145": 1.822, "Si114": 1.823, "Si150": 1.825}, "bond_angles_degrees": [114.2, 114.4, 114.4], "iao_charge": -0.9, "iao_charge_in_the_clean_stack": -1.1}, {"atom": "O152", "bonds_angstrom": {"Si137": 1.613, "Al268": 1.793}, "bond_angles_degrees": [131.1], "iao_charge": -0.91, "iao_charge_in_the_clean_stack": -0.85}, {"atom": "Al197", "bonds_angstrom": {"O156": 1.694, "O159": 1.775, "O211": 1.894, "O162": 1.93}, "bond_angles_degrees": [95.1, 100.1, 104.3, 110.7, 118.6, 127.1], "iao_charge": 1.31, "iao_charge_in_the_clean_stack": 1.3}, {"atom": "O159", "bonds_angstrom": {"Si144": 1.633, "Al197": 1.775}, "bond_angles_degrees": [115.1], "iao_charge": -0.91, "iao_charge_in_the_clean_stack": -0.86}, {"atom": "Al221", "bonds_angstrom": {"O223": 1.834, "O154": 1.846, "O238": 1.85, "O199": 1.947, "O155": 1.978}, "iao_charge": 1.3, "iao_charge_in_the_clean_stack": 1.28}], "distances_across_the_defect_angstrom": {"O156–C129": 3.22, "O156–C125": 3.24, "C132–C129": 3.28, "C132–C125": 3.31, "O156–C132": 3.36, "C125–C129": 3.37}, "new_bonds_angstrom": {"O156–Al248": 1.79, "O162–Al197": 1.93}, "broken_bonds_angstrom": {"O152–Al197": 3.63, "O159–Al221": 2.81, "Al197–O238": 3.4}, "largest_move_of_a_host_atom_angstrom": {"within 5 Å": 1.62, "beyond": 0.39}, "hirshfeld_spins": {"C125": 0.54, "C129": 0.52, "C132": 0.2}, "hyperfine_couplings_MHz": [{"atom": "C129", "isotope": "C-13", "isotropic": 63.5, "principal_values": [34.7, 35.3, 120.6]}, {"atom": "C125", "isotope": "C-13", "isotropic": 59.1, "principal_values": [29.2, 29.9, 118.1]}, {"atom": "C132", "isotope": "C-13", "isotropic": 42.3, "principal_values": [30.7, 31.4, 64.7]}, {"atom": "Si110", "isotope": "Si-29", "isotropic": 17.5, "principal_values": [16.5, 17.5, 18.6]}], "localised_orbitals": [{"eV": 0.22, "spin": "up", "filling": 1.0, "share_on_the_near_atoms": 0.58, "largest_shares": {"O156": 0.18, "C129": 0.17, "C125": 0.09, "C133": 0.05}}, {"eV": 0.73, "spin": "up", "filling": 1.0, "share_on_the_near_atoms": 0.65, "largest_shares": {"C125": 0.22, "C129": 0.22, "C132": 0.04, "C122": 0.04}}, {"eV": 1.17, "spin": "up", "filling": 1.0, "share_on_the_near_atoms": 0.73, "largest_shares": {"C132": 0.44, "C125": 0.08}}, {"eV": 1.4, "spin": "down", "filling": 1.0, "share_on_the_near_atoms": 0.76, "largest_shares": {"C132": 0.37, "C129": 0.09, "C125": 0.07, "O156": 0.06}}, {"eV": 2.88, "spin": "down", "filling": 0.0, "share_on_the_near_atoms": 0.78, "largest_shares": {"C129": 0.3, "C132": 0.18, "C125": 0.11}}, {"eV": 3.3, "spin": "down", "filling": 0.0, "share_on_the_near_atoms": 0.76, "largest_shares": {"C125": 0.38, "C129": 0.18}}], "included_correction_for_periodic_images_eV": 0.42, "near_atoms_angstrom": {"C132": [-0.4, -1.73, -0.73], "O156": [0.12, 0.28, 1.9], "C125": [-1.35, 1.43, -0.75], "C129": [1.91, 0.59, -0.75], "Al197": [-0.36, -1.32, 2.18], "Si144": [-2.03, -2.12, -0.03], "Si147": [0.86, -2.83, -0.07], "Si117": [-0.38, -1.65, -2.53], "Si137": [-2.92, 0.86, 0.04], "Si150": [3.03, -0.68, -0.07], "Si110": [-1.23, 1.29, -2.56], "Si142": [-0.76, 3.02, -0.04], "Si145": [2.16, 2.25, -0.06], "Si114": [1.74, 0.54, -2.57], "C96": [0.05, 0.06, -3.21], "O159": [-1.84, -2.11, 1.59], "Al248": [0.5, 1.84, 2.69], "O162": [0.82, -2.75, 1.63], "O152": [-2.91, 1.2, 1.62], "O165": [3.13, -0.66, 1.57], "Al268": [-2.28, 2.62, 2.52], "O211": [-0.56, -1.3, 4.06], "O238": [-3.43, -1.58, 3.63], "O155": [-5.15, -1.77, 1.66], "Al221": [-4.19, -3.05, 2.81], "O154": [-4.2, -4.48, 1.65], "O199": [-3.19, -4.42, 3.78], "O223": [5.39, -2.91, 3.83]}}, "change of HSE06's formation energy in a cell of twice the area, eV": 0.11, "higher_forms_without_the_electronic_search": {"HSE06": [{"eV_higher": 0.71, "net_spin_moment_mu_B": 0, "new_bonds_angstrom": {"C125–Al197": 2.22, "C129–Al197": 1.99, "C132–Al197": 1.98, "O156–Al248": 1.8, "O211–Al253": 1.91, "Al234–O242": 2.23}, "broken_bonds_angstrom": {"O152–Al197": 3.6, "O159–Al197": 3.89, "Al197–O211": 4.57, "Al197–O238": 5.26}}], "r²SCAN": [{"eV_higher": 0.31, "net_spin_moment_mu_B": 2, "new_bonds_angstrom": {"O156–Al248": 1.77}, "broken_bonds_angstrom": {"O159–Al221": 2.76, "Al197–O238": 2.69}}, {"eV_higher": 0.51, "net_spin_moment_mu_B": 0, "new_bonds_angstrom": {"C125–Al197": 2.11, "C129–Al197": 2.01, "C132–Al197": 1.99, "O156–Al248": 1.8, "O211–Al253": 1.91, "Al234–O242": 2.26}, "broken_bonds_angstrom": {"O152–Al197": 3.54, "O159–Al197": 3.89, "Al197–O211": 4.56, "Al197–O238": 5.24}}, {"eV_higher": 0.58, "net_spin_moment_mu_B": 2, "new_bonds_angstrom": {"C125–Al197": 2.02, "C129–Al197": 2.04, "C132–Al197": 2.01, "O156–Al248": 1.83, "O211–Al253": 1.92, "Al234–O242": 2.27}, "broken_bonds_angstrom": {"O152–Al197": 3.46, "O159–Al197": 3.88, "Al197–O211": 4.58, "Al197–O238": 5.22}}, {"eV_higher": 0.91, "net_spin_moment_mu_B": 0, "new_bonds_angstrom": {"O156–Al248": 1.77}, "broken_bonds_angstrom": {"O159–Al221": 2.74, "Al197–O238": 2.69}}, {"eV_higher": 1.18, "net_spin_moment_mu_B": 2, "new_bonds_angstrom": {"Si137–O156": 1.68, "O162–Al197": 1.87}, "broken_bonds_angstrom": {"C122–Si137": 2.93, "O152–Al197": 3.8, "Al197–O238": 3.06}}, {"eV_higher": 1.39, "net_spin_moment_mu_B": 0, "new_bonds_angstrom": {"C132–O156": 1.49}}, {"eV_higher": 1.77, "net_spin_moment_mu_B": 0, "new_bonds_angstrom": {"Si144–O156": 1.65, "Al197–O278": 1.87, "O211–Al253": 2.15}, "broken_bonds_angstrom": {"C127–Si144": 2.7, "O159–Al197": 2.95, "Al221–O238": 2.34, "Al248–O278": 2.55}}, {"eV_higher": 2.05, "net_spin_moment_mu_B": 0, "new_bonds_angstrom": {"Si137–O156": 1.99, "Si144–O156": 1.83}}]}}, {"charge": "−3", "formation_energy_eV": {"HSE06": 12.65, "HISS": 14.13, "r²SCAN": 11.13}, "in_HSE06": {"net_spin_moment_mu_B": 1, "atoms": [{"atom": "O156", "bonds_angstrom": {"Al197": 1.696, "Al248": 1.819}, "bond_angles_degrees": [144.8], "iao_charge": -0.76, "iao_charge_in_the_clean_stack": -0.88}, {"atom": "C132", "bonds_angstrom": {"Si147": 1.863, "Si144": 1.89, "Si117": 1.891, "Al197": 1.977}, "bond_angles_degrees": [105.9, 106.7, 108.3, 111.4, 111.9, 112.3], "iao_charge": -1.14, "iao_charge_in_the_clean_stack": -1.1}, {"atom": "C125", "bonds_angstrom": {"Si110": 1.855, "Si142": 1.859, "Si137": 1.873, "Al197": 2.09}, "bond_angles_degrees": [104.4, 105.4, 107.4, 110.8, 112.8, 115.2], "iao_charge": -1.02, "iao_charge_in_the_clean_stack": -1.12}, {"atom": "C129", "bonds_angstrom": {"Si114": 1.833, "Si145": 1.838, "Si150": 1.842, "Al197": 1.984}, "bond_angles_degrees": [105.3, 106.5, 110.6, 111.2, 111.3, 111.8], "iao_charge": -1.17, "iao_charge_in_the_clean_stack": -1.1}, {"atom": "O152", "bonds_angstrom": {"Si137": 1.606, "Al268": 1.81}, "bond_angles_degrees": [133.7], "iao_charge": -0.91, "iao_charge_in_the_clean_stack": -0.85}, {"atom": "Al197", "bonds_angstrom": {"O156": 1.696, "C132": 1.977, "C129": 1.984, "C125": 2.09}, "bond_angles_degrees": [95.0, 105.1, 106.8, 107.8, 110.6, 128.2], "iao_charge": 0.96, "iao_charge_in_the_clean_stack": 1.3}, {"atom": "O159", "bonds_angstrom": {"Si144": 1.593, "Al221": 1.821}, "bond_angles_degrees": [139.3], "iao_charge": -0.92, "iao_charge_in_the_clean_stack": -0.86}, {"atom": "O211", "bonds_angstrom": {"Al243": 1.753, "Al281": 1.766, "Al253": 1.9}, "bond_angles_degrees": [90.5, 96.5, 147.6], "iao_charge": -0.91, "iao_charge_in_the_clean_stack": -0.88}], "distances_across_the_defect_angstrom": {"O156–C125": 2.8, "O156–C129": 2.98, "C125–C129": 3.24, "C132–C129": 3.26, "C132–C125": 3.27, "O156–C132": 3.31}, "new_bonds_angstrom": {"C125–Al197": 2.09, "C129–Al197": 1.98, "C132–Al197": 1.98, "O156–Al248": 1.82, "O211–Al253": 1.9, "Al234–O242": 2.17}, "broken_bonds_angstrom": {"O152–Al197": 3.59, "O159–Al197": 3.9, "Al197–O211": 4.64, "Al197–O238": 5.29}, "largest_move_of_a_host_atom_angstrom": {"within 5 Å": 3.07, "beyond": 0.28}, "hirshfeld_spins": {"O156": 0.35, "C125": 0.27}, "hyperfine_couplings_MHz": [{"atom": "O156", "isotope": "O-17", "isotropic": -27.4, "principal_values": [-150.0, 33.4, 34.5]}, {"atom": "C125", "isotope": "C-13", "isotropic": 40.8, "principal_values": [7.5, 7.6, 107.4]}, {"atom": "Al197", "isotope": "Al-27", "isotropic": -59.2, "principal_values": [-63.4, -62.0, -52.2]}, {"atom": "C122", "isotope": "C-13", "isotropic": 9.5, "principal_values": [5.5, 5.6, 17.3]}], "localised_orbitals": [{"eV": 0.31, "spin": "up", "filling": 1.0, "share_on_the_near_atoms": 0.4, "largest_shares": {"C132": 0.12, "C129": 0.1, "C127": 0.06, "C131": 0.04}}, {"eV": 0.37, "spin": "down", "filling": 1.0, "share_on_the_near_atoms": 0.42, "largest_shares": {"C132": 0.11, "C129": 0.1, "O156": 0.04, "C127": 0.04}}, {"eV": 0.51, "spin": "down", "filling": 1.0, "share_on_the_near_atoms": 0.41, "largest_shares": {"O156": 0.16, "C132": 0.07, "C129": 0.05, "C131": 0.05}}, {"eV": 1.68, "spin": "down", "filling": 0.0, "share_on_the_near_atoms": 0.78, "largest_shares": {"O156": 0.33, "C125": 0.27}}], "included_correction_for_periodic_images_eV": 0.97, "near_atoms_angstrom": {"Al197": [0.08, 0.02, 0.08], "O156": [0.02, 0.63, 1.66], "C132": [-0.46, -1.77, -0.57], "C125": [-1.31, 1.38, -0.69], "C129": [1.82, 0.55, -0.71], "Si117": [-0.41, -1.71, -2.46], "Si147": [0.86, -2.94, 0.02], "Si137": [-2.94, 0.86, 0.07], "Si110": [-1.23, 1.27, -2.54], "Si150": [3.03, -0.69, -0.09], "Si145": [2.18, 2.24, -0.09], "Si144": [-2.18, -2.25, 0.08], "Si114": [1.75, 0.52, -2.54], "Si142": [-0.78, 3.04, -0.05], "C96": [0.04, 0.01, -3.16], "Al248": [0.47, 2.02, 2.73], "O165": [3.1, -0.62, 1.54], "O152": [-2.91, 1.26, 1.62], "O159": [-2.5, -2.48, 1.62], "Al268": [-2.3, 2.71, 2.53], "O211": [-0.88, -0.71, 4.56], "Al243": [0.75, -0.16, 4.89], "Al253": [-1.58, 0.96, 5.13], "Al221": [-3.91, -2.89, 2.69], "Al281": [-2.26, -1.69, 5.08]}}, "change of HSE06's formation energy in a cell of twice the area, eV": -0.07, "higher_forms_without_the_electronic_search": {"r²SCAN": [{"eV_higher": 1.08, "net_spin_moment_mu_B": 1, "new_bonds_angstrom": {"C125–Al197": 2.03, "C129–Al197": 1.98, "C132–Al197": 1.96, "Si137–O156": 1.67, "O211–Al253": 1.9, "Al234–O242": 2.11, "O250–Al277": 2.27}, "broken_bonds_angstrom": {"C122–Si137": 2.93, "O152–Al197": 3.82, "O159–Al197": 3.91, "Al197–O211": 4.74, "Al197–O238": 5.3}}, {"eV_higher": 1.42, "net_spin_moment_mu_B": 1, "new_bonds_angstrom": {"O156–Al248": 1.78, "O162–Al197": 1.93}, "broken_bonds_angstrom": {"O152–Al197": 3.62, "O159–Al221": 2.72, "Al197–O238": 3.4}}, {"eV_higher": 1.76, "net_spin_moment_mu_B": 1, "new_bonds_angstrom": {"O156–Al243": 2.06, "O156–Al248": 1.79, "O211–Al253": 2.09}, "broken_bonds_angstrom": {"O159–Al221": 2.91, "Al197–O238": 2.7, "Al248–O285": 2.64}}, {"eV_higher": 1.84, "net_spin_moment_mu_B": 1, "new_bonds_angstrom": {"O156–Al248": 1.76}, "broken_bonds_angstrom": {"O159–Al221": 2.76, "Al197–O238": 2.7}}, {"eV_higher": 3.24, "net_spin_moment_mu_B": 1, "new_bonds_angstrom": {"Si144–O156": 1.68, "Al197–O278": 1.89, "O211–Al253": 2.11}, "broken_bonds_angstrom": {"C127–Si144": 2.54, "O159–Al197": 2.84, "Al221–O238": 2.48, "Al248–O278": 2.51}}]}}, {"charge": "−4", "formation_energy_eV": {"HSE06": 14.02, "HISS": 15.67, "r²SCAN": 12.28}, "in_HSE06": {"net_spin_moment_mu_B": 0, "atoms": [{"atom": "O156", "bonds_angstrom": {"Al197": 1.683, "Al248": 1.746}, "bond_angles_degrees": [139.9], "iao_charge": -0.97, "iao_charge_in_the_clean_stack": -0.88}, {"atom": "C132", "bonds_angstrom": {"Si147": 1.849, "Si144": 1.882, "Si117": 1.883, "Al197": 2.026}, "bond_angles_degrees": [107.7, 107.9, 108.3, 109.4, 111.1, 112.3], "iao_charge": -1.15, "iao_charge_in_the_clean_stack": -1.1}, {"atom": "C125", "bonds_angstrom": {"Si110": 1.816, "Si142": 1.843, "Si137": 1.849, "Al197": 2.009}, "bond_angles_degrees": [104.3, 104.7, 109.0, 111.8, 111.9, 114.3], "iao_charge": -1.2, "iao_charge_in_the_clean_stack": -1.12}, {"atom": "C129", "bonds_angstrom": {"Si114": 1.825, "Si150": 1.828, "Si145": 1.83, "Al197": 2.027}, "bond_angles_degrees": [104.0, 107.0, 110.8, 110.8, 111.8, 112.1], "iao_charge": -1.19, "iao_charge_in_the_clean_stack": -1.1}, {"atom": "O152", "bonds_angstrom": {"Si137": 1.616, "Al268": 1.804}, "bond_angles_degrees": [132.6], "iao_charge": -0.91, "iao_charge_in_the_clean_stack": -0.85}, {"atom": "Al197", "bonds_angstrom": {"O156": 1.683, "C125": 2.009, "C132": 2.026, "C129": 2.027}, "bond_angles_degrees": [105.3, 105.6, 105.8, 106.1, 106.2, 126.3], "iao_charge": 0.97, "iao_charge_in_the_clean_stack": 1.3}, {"atom": "O159", "bonds_angstrom": {"Si144": 1.597, "Al221": 1.812}, "bond_angles_degrees": [139.4], "iao_charge": -0.93, "iao_charge_in_the_clean_stack": -0.86}, {"atom": "O211", "bonds_angstrom": {"Al243": 1.758, "Al281": 1.761, "Al253": 1.894}, "bond_angles_degrees": [90.8, 97.0, 148.5], "iao_charge": -0.91, "iao_charge_in_the_clean_stack": -0.88}], "distances_across_the_defect_angstrom": {"O156–C125": 2.95, "O156–C129": 2.97, "C125–C129": 3.21, "C132–C125": 3.22, "C132–C129": 3.23, "O156–C132": 3.31}, "new_bonds_angstrom": {"C125–Al197": 2.01, "C129–Al197": 2.03, "C132–Al197": 2.03, "O156–Al248": 1.75, "O211–Al253": 1.89, "Al234–O242": 2.14}, "broken_bonds_angstrom": {"O152–Al197": 3.49, "O159–Al197": 3.88, "Al197–O211": 4.61, "Al197–O238": 5.24}, "largest_move_of_a_host_atom_angstrom": {"within 5 Å": 3.01, "beyond": 0.31}, "localised_orbitals": [{"eV": 0.71, "spin": "both", "filling": 1.0, "share_on_the_near_atoms": 0.41, "largest_shares": {"O156": 0.24, "C132": 0.05, "C128": 0.04, "C135": 0.04}}, {"eV": 1.01, "spin": "both", "filling": 1.0, "share_on_the_near_atoms": 0.69, "largest_shares": {"O156": 0.21, "C132": 0.15, "C129": 0.14, "Al197": 0.04}}, {"eV": 1.29, "spin": "both", "filling": 1.0, "share_on_the_near_atoms": 0.64, "largest_shares": {"O156": 0.2, "C125": 0.18, "C129": 0.07, "C122": 0.04}}], "included_correction_for_periodic_images_eV": 1.67, "near_atoms_angstrom": {"Al197": [0.02, 0.09, 0.14], "O156": [0.13, 0.56, 1.75], "C132": [-0.45, -1.75, -0.55], "C125": [-1.29, 1.36, -0.7], "C129": [1.81, 0.55, -0.7], "Si117": [-0.41, -1.69, -2.43], "Si147": [0.85, -2.93, 0.02], "Si137": [-2.92, 0.89, 0.04], "Si110": [-1.25, 1.28, -2.52], "Si150": [3.02, -0.68, -0.09], "Si144": [-2.16, -2.23, 0.07], "Si114": [1.74, 0.52, -2.53], "Si145": [2.17, 2.23, -0.09], "Si142": [-0.8, 3.02, -0.07], "C96": [0.03, 0.02, -3.16], "Al248": [0.48, 1.97, 2.71], "O165": [3.13, -0.63, 1.55], "O152": [-2.91, 1.28, 1.61], "O159": [-2.5, -2.47, 1.61], "Al268": [-2.28, 2.7, 2.51], "O211": [-0.88, -0.71, 4.58], "Al243": [0.76, -0.16, 4.89], "Al253": [-1.58, 0.96, 5.13], "Al221": [-3.91, -2.89, 2.67], "Al281": [-2.26, -1.7, 5.09]}}, "change of HSE06's formation energy in a cell of twice the area, eV": -0.01, "higher_forms_without_the_electronic_search": {"r²SCAN": [{"eV_higher": 3.28, "net_spin_moment_mu_B": 0, "new_bonds_angstrom": {"O156–Al243": 2.03, "O156–Al248": 1.8, "O211–Al253": 2.07}, "broken_bonds_angstrom": {"O159–Al221": 2.83, "Al197–O238": 2.74, "Al248–O285": 2.7}}]}}], "to_add_to_HSE06's_formation_energies_eV": {"with Si from 4H-SiC that is in equilibrium with the element C": -0.55}, "charges_tried_and_not_held": {"r²SCAN": {"+4": "a hole lay in the stack's own filled states, wholly or in part", "+3": "a hole lay in the stack's own filled states, wholly or in part"}}, "agreement_of_the_functionals": {"formation_energies_of_one_sign": "7 of 7"}, "run_times": ["r²SCAN relaxation in our DFT code, 69 runs (284 to 285 atoms): 49 to 1,314 s each on 16 vCPUs (AMD EPYC, AMD EPYC 9755, Intel Xeon, Intel Xeon 6975P-C, Intel Xeon Platinum 8488C).", "search of the defect's forms with the learned potential PET-MAD, 2 runs (284 atoms): 492 to 508 s each on 16 vCPUs (AMD EPYC, Intel Xeon).", "r²SCAN single point with a search for lower states in our DFT code, 9 runs (284 to 285 atoms): 80 to 703 s each on 16 vCPUs (AMD EPYC, AMD EPYC 9755, Intel Xeon, Intel Xeon 6975P-C).", "r²SCAN rough single points on the proposed forms in our DFT code, 8 runs (284 atoms): 73 to 266 s each on 16 vCPUs (AMD EPYC, AMD EPYC 9755, Intel Xeon).", "relaxations with a learned potential, and not DFT, 14 runs (284 atoms): 9 to 21 s each on one shared H100.", "HSE06 relaxation in our DFT code, 13 runs (284 to 285 atoms): 221 to 1,756 s each on 16 vCPUs (AMD EPYC, Intel Xeon).", "HSE06 single point with a search for lower states in our DFT code (285 atoms): 33 s on one H200.", "HSE06 single point with a search for lower states in our DFT code, 7 runs (284 atoms): 415 to 3,416 s each on 32 vCPUs (AMD EPYC, Intel Xeon).", "HISS single point with a search for lower states in our DFT code, 7 runs (284 atoms): 46 to 111 s each on one H100.", "HISS single point with a search for lower states in our DFT code (285 atoms): 75 s on one H200.", "TASK single point with a search for lower states in our DFT code, 7 runs (284 atoms): 12 to 32 s each on one H100.", "TASK single point with a search for lower states in our DFT code (285 atoms): 85 s on 16 vCPUs (AMD EPYC).", "HSE06 single point with a search for lower states in our DFT code, 11 runs (284 atoms): 34 to 105 s each on one H100.", "r²SCAN relaxation in our DFT code (285 atoms): 12 s on one H100.", "HSE06 relaxation in our DFT code, 8 runs (569 to 570 atoms): 29 to 88 s each on one H100."]}